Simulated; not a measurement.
{"film": "amorphous Na₂Si₂O₅", "guest": "In", "charge": "+1", "method": "Plane-wave PAW DFT in our DFT code, at Γ, in fixed periodic cells with one added atom of the guest. Many starts were proposed by a learned potential, and r²SCAN found every structure here, with a cutoff of 330 eV, coarse grids and a held total spin. Energies are single points at those structures, with a free spin and the program's search for lower electronic states, in r²SCAN, r²SCAN+rVV10 and PBEsol at 570 eV, and in HSE06 and DD-PBE0 at 510 eV. (The cutoffs are smooth, and the program's warnings quote their upper ends, 10% higher.) Another method may prefer another site, spin or path than r²SCAN's. DD-PBE0 is PBE0 with 1/ε∞ of exact exchange, here 0.44. A full shell with a wide gap was tested for a magnetic state only in r²SCAN. There is no spin–orbit coupling, and no thermal or zero-point term. A cell's highest filled and lowest empty Kohn–Sham levels are given where they lie at the guest, shifted for its images, which can put them outside the gap.", "cells": "The film is modelled by 6 periodic cells, with no surface, which were chosen from 8 for a low energy, a wide gap and few dangling bonds. First the learned potential PET-MAD-S 1.6 quenched them from the melt at a median rate of about 70 K/ps, with springs to keep hot anions from pairing. r²SCAN, in an earlier build of our DFT code, then aged each by keeping whichever of over 100 local disturbances lowered it, and r²SCAN+rVV10 relaxed it to zero stress. This record uses 2 of them.", "check_against_measurements": "This film and charge haven't been checked. In the method's main check, which it missed, singly charged ions' barriers in SiO₂ and As₂Se₃ were about a quarter too low. Six looser comparisons were from 56% too low to 31% too high, and four disputed or doubtful measurements were missed by factors of 2 to 9.", "known_errors": "Cells' barriers scatter by a median 21% of their mean. A missed chain leaves a barrier too high, and a missed site too low. Searched twice as hard from another seed, 11 barriers under 2.8 eV moved by a mean of 7% (37% at worst). Higher ones are usually too high: 11 moved by a mean of 12% (39% at worst), mostly downwards. The RPA, at r²SCAN's structures, differed from 113 full shells' barriers by a mean of 4%, and VASP's r²SCAN from 14 barriers by 1%. In cells four times as large, 9 barriers at charge +1 moved by a mean of 1.4%, and 3 other saddles weren't found again. Real films have rarer and deeper traps, and other defects, than a few small cells do.", "film_alone": {"atoms_in_a_cell": {"Na": 24, "O": 60, "Si": 24}, "density_g_per_cm3": 2.49, "r²SCAN_permittivity_at_Γ_as_a_median_of_three_cells": {"static": 5.92, "optical": 2.27}, "gap_at_Γ_eV": {"r²SCAN": 4.28, "r²SCAN+rVV10": 4.16, "PBEsol": 3.69, "HSE06": 5.36, "DD-PBE0": 8.0}}, "definitions": "A cell's barrier is the highest top on the lowest chain of hops found that takes the guest from its lowest site to a site at least 10 Å away, and counts from the lowest site. The search, in r²SCAN, pulled the guest from the low sites in many directions, ran elastic bands between some of them, converged the saddles that mattered, and relaxed to both sides of each. The other methods were run only at the first site and r²SCAN's one or two highest tops, so they can miss their own highest. It's that atom's own barrier, with no field and no other defect. The charge is the whole cell's, and the barrier has no correction for its images. The film's strain energy is that of its atoms as they stand, with the guest taken away, over the untouched film. Its lasting change compares the last site with the first, each emptied and relaxed. Two of the film's atoms count as bonded up to 0.33 Å over their covalent radii's sum, unless both are Si, Ge, B or P and they share two or more N, O or C neighbours. A bond is listed as broken or made only if their distance also changes by over 0.5 Å, and a metal's contacts with metals, Si or Ge aren't listed.", "this_charge's_mean_energy_over_the_stablest_at_mid-gap_eV": {"r²SCAN": 0.0, "HSE06": 0.0}, "mean_barrier_eV": {"r²SCAN": 2.01, "r²SCAN+rVV10": 1.99, "PBEsol": 1.85, "HSE06": 2.03, "DD-PBE0": 2.14}, "methods_spread_percent_of_r²SCAN's": 14, "methods_agree_on_the_cells'_order": true, "rates": {"about": "log₁₀ of the rate a second of such a move, from each method's mean barrier, with an assumed prefactor of 10¹³ a second, no field, and the film and the charge unchanged. An error of 0.2 eV is 1.5 powers of ten at 400 °C.", "100 °C": {"r²SCAN": -14.1, "r²SCAN+rVV10": -13.9, "PBEsol": -12.0, "HSE06": -14.4, "DD-PBE0": -15.9, "r²SCAN's_slowest_and_fastest_cells": [-18.4, -9.9]}, "400 °C": {"r²SCAN": -2.0, "r²SCAN+rVV10": -1.9, "PBEsol": -0.9, "HSE06": -2.2, "DD-PBE0": -3.0, "r²SCAN's_slowest_and_fastest_cells": [-4.4, 0.3]}}, "by_cell": {"cell 1": {"search": "4 paths that a learned potential proposed, 112 pulls (3 of them drawing together atoms of the film that had lost a bond) and 5 bands met 103 sites and 23 converged saddles, in 7,944 force calls, of which the last 3,935 gained little or nothing.", "barrier_eV": {"r²SCAN": 2.32, "r²SCAN+rVV10": 2.31, "PBEsol": 2.15, "HSE06": 2.34, "DD-PBE0": 2.38}, "r²SCAN": {"lowest_site": {"film's_bonds_changed": {"broken": {"Na–O": 16, "Si–O": 1}, "made": {"Na–O": 12, "Si–O": 1}}, "neighbours_Å": "O 2.28, O 2.30, O 2.36, O 2.65, Na 3.46", "guest's_Bader_charge_e": 0.79, "cell's_moment_μB": 0, "highest_filled_level": {"over_the_film's_valence_edge_eV": 0.92, "share_on_the_guest": 0.49}, "film's_strain_energy_eV": 2.15, "atoms_within_3.6_Å_of_the_guest_xyz": "O -0.33 -0.81 -2.11; O 0.33 -2.24 0.40; O 2.34 -0.11 -0.27; O 0.52 2.59 -0.05; Na -0.59 -1.77 2.54; Na -1.19 -2.76 -1.25; Na -0.32 2.52 2.07; Si 0.98 -1.00 -2.97; O -0.55 2.15 -2.51; Na 2.72 1.67 1.23; Si -0.26 3.20 -1.26; Na -2.87 0.09 1.93; Si 3.14 0.23 -1.59; O 2.10 0.21 -2.88"}, "highest_top": {"distance_from_the_lowest_site_Å": 0.3, "film's_bonds_changed_since_then": {"broken": {"Na–O": 5, "Si–O": 1}, "made": {"Na–O": 3, "Si–O": 1}}, "neighbours_Å": "O 2.27, O 2.27, O 2.53, O 2.59, Na 3.30, Na 3.57", "guest's_Bader_charge_e": 0.78, "cell's_moment_μB": 0, "highest_filled_level": {"over_the_film's_valence_edge_eV": 0.44, "share_on_the_guest": 0.54}, "film's_strain_energy_eV": 4.2, "atoms_within_3.6_Å_of_the_guest_xyz": "O 0.46 -2.19 0.39; O -0.28 -0.79 -2.11; O 1.26 1.97 -0.96; O 2.58 -0.05 -0.18; Na -0.44 -1.80 2.47; Si 2.80 0.69 -1.54; Na -0.27 2.60 2.01; Si 1.01 -0.99 -3.01; Na -0.85 -2.91 -1.46; Si 0.28 2.96 -1.72; Na -3.06 0.24 1.82"}, "hops": [{"top_eV": 2.32, "neighbours_at_the_top_Å": "O 2.27, O 2.27, O 2.53, O 2.59, Na 3.30, Na 3.57", "next_site_eV": 0.64, "neighbours_there_Å": "O 2.19, O 2.32, Na 3.11", "guest_moves_Å": 1.2, "film's_largest_move_Å": 2.4, "lesser_sites_passed": 1}, {"top_eV": 2.03, "neighbours_at_the_top_Å": "O 2.22, O 2.42, Na 2.85, Na 3.32, Na 3.41", "next_site_eV": 0.63, "neighbours_there_Å": "O 2.19, O 2.53, Na 3.05", "guest_moves_Å": 5.1, "film's_largest_move_Å": 2.3, "lesser_sites_passed": 2}, {"top_eV": 1.51, "neighbours_at_the_top_Å": "O 2.28, O 2.54, Na 2.89, Na 3.19, Na 3.30", "next_site_eV": 0.32, "neighbours_there_Å": "O 2.16, O 2.33, Na 3.02, Na 3.18", "guest_moves_Å": 2.5, "film's_largest_move_Å": 3.3, "lesser_sites_passed": 4}, {"top_eV": 0.86, "neighbours_at_the_top_Å": "O 2.24, O 2.27, Na 3.03, Na 3.54", "next_site_eV": 0.69, "neighbours_there_Å": "O 2.27, O 2.37, O 2.56, Na 3.18", "guest_moves_Å": 1.8, "film's_largest_move_Å": 2.1}, {"top_eV": 1.43, "neighbours_at_the_top_Å": "O 2.24, O 2.25, O 2.48, Na 2.76, Na 3.02", "next_site_eV": 0.4, "neighbours_there_Å": "O 2.38, O 2.46, O 2.53, O 2.59, Na 2.98, Na 3.13, Na 3.57", "guest_moves_Å": 1.9, "film's_largest_move_Å": 3.9, "lesser_sites_passed": 1}], "film's_bonds_changed_at_the_end": {"broken": {"Na–O": 16, "Si–O": 1}, "made": {"Na–O": 21, "Si–O": 1}}, "lasting_change_in_the_film_eV": -0.87}}, "cell 2": {"search": "159 pulls and 1 bands met 66 sites and 14 converged saddles, in 6,208 force calls, of which the last 3,816 gained little or nothing.", "barrier_eV": {"r²SCAN": 1.69, "r²SCAN+rVV10": 1.68, "PBEsol": 1.54, "HSE06": 1.71, "DD-PBE0": 1.89}, "r²SCAN": {"lowest_site": {"film's_bonds_changed": {"broken": {"Na–O": 7}, "made": {"Na–O": 7}}, "neighbours_Å": "O 2.14, O 2.18, O 2.45, Na 3.02, Na 3.11", "guest's_Bader_charge_e": 0.77, "cell's_moment_μB": 0, "highest_filled_level": {"over_the_film's_valence_edge_eV": 0.87, "share_on_the_guest": 0.48}, "film's_strain_energy_eV": 2.66, "atoms_within_3.6_Å_of_the_guest_xyz": "O 0.51 -1.51 -1.43; O 0.78 1.78 -0.99; O 2.22 -0.02 1.03; Na -1.81 1.15 2.14; Na -2.72 -1.41 0.58; O -2.71 -0.36 -1.51; Si 2.08 -0.96 2.29; Si 2.34 1.94 -1.34; Na 1.77 2.46 1.47; O 1.53 -2.43 1.87; Si 0.36 -1.91 -2.96; O 2.98 0.48 -1.86"}, "highest_top": {"distance_from_the_lowest_site_Å": 1.8, "film's_bonds_changed_since_then": {"broken": {"Na–O": 13}, "made": {"Na–O": 10}}, "neighbours_Å": "O 2.46, O 2.46, O 2.57, O 2.61", "guest's_Bader_charge_e": 0.84, "cell's_moment_μB": 0, "highest_filled_level": {"over_the_film's_valence_edge_eV": 1.05, "share_on_the_guest": 0.43}, "film's_strain_energy_eV": 2.97, "atoms_within_3.6_Å_of_the_guest_xyz": "O 1.00 0.86 2.07; O -0.35 2.43 -0.15; O -1.97 -1.38 -0.90; O 1.95 1.47 -0.92; Si 1.17 2.87 -0.40; Na -3.01 -1.05 1.15; Si -1.92 -1.37 -2.48; O 0.33 -1.58 3.06; Si 0.96 -0.08 3.33; O -1.36 0.06 -3.19; O 1.63 -0.95 -2.98"}, "hops": [{"top_eV": 1.69, "neighbours_at_the_top_Å": "O 2.46, O 2.46, O 2.57, O 2.61", "next_site_eV": 0.62, "neighbours_there_Å": "O 2.16, O 2.33, Na 3.06", "guest_moves_Å": 3.0, "film's_largest_move_Å": 3.0}, {"top_eV": 1.56, "neighbours_at_the_top_Å": "O 2.33, O 2.59, Na 3.01", "next_site_eV": 0.83, "neighbours_there_Å": "O 2.41, Na 3.48", "guest_moves_Å": 3.9, "film's_largest_move_Å": 2.0}, {"top_eV": 1.3, "top_is": "the highest point of a pull or a band, as no saddle converged", "neighbours_at_the_top_Å": "O 2.38, Na 2.94", "next_site_eV": 0.69, "neighbours_there_Å": "O 2.26, Na 3.18", "guest_moves_Å": 3.9, "film's_largest_move_Å": 1.8, "lesser_sites_passed": 1}], "film's_bonds_changed_at_the_end": {"broken": {"Na–O": 5}, "made": {"Na–O": 5}}, "lasting_change_in_the_film_eV": -0.53}}}, "run_times": ["further relaxations at one charge, in r²SCAN at the searches' cutoff, in our DFT code, 2 runs (109 atoms): 49 to 64 s each on one H100.", "a stretch of the search for hops, in r²SCAN at the searches' cutoff, in our DFT code, 3 runs (109 atoms): 290 to 590 s each on one H100.", "searches for saddles and their ends with a learned potential, and not DFT, 2 runs (109 atoms): 316 to 368 s each on one shared H100.", "saddles from proposed paths, in r²SCAN at the searches' cutoff, in our DFT code (109 atoms): 84 s on one H100.", "single points in r²SCAN, with the search for lower states, in our DFT code, 7 runs (108 to 109 atoms): 94 to 437 s each on 8 vCPUs (AMD EPYC 9755).", "single points in r²SCAN, then r²SCAN+rVV10, then PBEsol, with the search for lower states, in our DFT code, 5 runs (109 atoms): 71 to 124 s each on 8 vCPUs (AMD EPYC 9755).", "single points in HSE06, then DD-PBE0, with the search for lower states, in our DFT code, 5 runs (109 atoms): 14 to 18 s each on one H100.", "relaxations of the film with the guest taken out, in r²SCAN at the searches' cutoff, in our DFT code, 2 runs (108 atoms): 246 to 278 s each on 4 vCPUs (AMD EPYC 9755)."]}